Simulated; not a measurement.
{"formula": "Hf2ZrPd4As4", "space_group": "Pm", "property": "plasma frequency and Fermi velocity", "method": {"name": "r²SCAN", "program": "The DFT code and BoltzTraP2 26.3.1", "known_error": "In our tests on 28 metals, its plasma frequencies missed the measured ones by 13% in the median and were mostly too high, most of all in the magnets Fe and FeSn, at 1.7 and 2.6 times the measured."}, "notes": ["BoltzTraP2 interpolated the bands from 2040 irreducible k-points. The sums over the Fermi surface are at 300 K, without spin–orbit coupling. The plasma frequency is Drude's, unscreened. All electrons are taken to have one mean free path λ, which isn't calculated. Correlations that make electrons heavier are left out."], "caution": "Some of these results are doubtful; see the notes after them.", "values": {"plasma_frequency_eV": 0.97, "rms_fermi_velocity_1e5_m_per_s": 2.71, "resistivity_times_mean_free_path_1e-16_ohm_m2": 153, "lowest_plasma_frequency_eV": 0.73, "highest_plasma_frequency_eV": 1.15, "resistivity_times_mean_free_path_along_best_axis_1e-16_ohm_m2": 97.0, "resistivity_times_mean_free_path_along_worst_axis_1e-16_ohm_m2": 282}, "structure": {"cell": {"a": 6.617, "b": 3.906, "c": 7.689, "beta": 90.35}, "sites": [["Hf", "1a", 0, 0, 0], ["Hf", "1b", 0.0798, 0.5, 0.3776], ["Zr", "1a", 0.5052, 0, 0.8672], ["Pd", "1a", 0.3957, 0, 0.2493], ["Pd", "1a", 0.9136, 0, 0.6247], ["Pd", "1b", 0.1789, 0.5, 0.7475], ["Pd", "1b", 0.6946, 0.5, 0.1277], ["As", "1a", 0.3177, 0, 0.5618], ["As", "1a", 0.7983, 0, 0.3139], ["As", "1b", 0.2869, 0.5, 0.062], ["As", "1b", 0.7794, 0.5, 0.8049]], "relaxed_in": "r²SCAN", "starting_structure": "a calculated one from the Open Quantum Materials Database"}, "ground_state": {"method": "r²SCAN", "program": "dft", "energy_above_hull_meV_per_atom": 0, "magnetic_order": "none"}, "notes_on_the_results": {"notes": ["The plasma frequency is 1.15 eV along b, 0.98 at 8° from [101] and 0.73 along [10−1], with a root mean square of 0.97. On their own k-mesh, these sums have 0.088 states per eV and atom at the Fermi level.", "The resistivity times λ is 97.0 × 10⁻¹⁶ Ω m² along b, 174 at 12° from [101] and 282 at 4° from [10−1], with a harmonic mean of 153.", "In this method it has few carriers, whose number rests on a slight overlap of the bands, so these figures are only rough."]}, "run_times": {"this_property": ["r²SCAN single point with band energies, 8 runs (11 atoms, 216 k-points): from 20 s (bands at 105 k-points) to 76 s (bands at 1,020 k-points) on 16 vCPUs (AMD EPYC), summing to 6.2 min.", "BoltzTraP2, band interpolation and Boltzmann transport, 4 runs (11 atoms, 4 bands): from 3 s (105 irreducible k-points) to 25 s (2,040 irreducible k-points) on 4 vCPUs (AMD EPYC), summing to 37 s.", "Together these used 1.7 vCPU-hours."]}}